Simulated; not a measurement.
{"formula": "Y2In2SeS3", "space_group": "P3m1", "property": "surface energy and band edges", "of": {"face": "(0 0 0 1)", "terminations": ["half a plane of In, with S at 2.29 Å, Y at 3.76 Å and S at 5.29 Å beneath it as cut", "half a plane of In, with Se at 2.20 Å beneath it as cut"]}, "method": {"name": "r²SCAN+rVV10 on a slab", "program": "dft"}, "notes": ["The cut leaves half of one plane on each side, and a face that ends in a whole plane can have very different values.", "The cut breaks 10.9 In–S (3.24 Å) and 10.9 In–Se (3.18 Å) bonds per nm², for the two new faces together.", "The slab's two sides differ, so its energy and stress are their means, and any pair of numbers is in the order of the terminations.", "The slab is bare and stoichiometric. A learned potential (PET-OMat) chose its cut."], "caution": "Some of these results are doubtful; see the notes after them.", "values": {"mean_surface_energy_J_per_m2": null, "ionisation_energy_eV": null, "electron_affinity_eV": null}, "structure": {"cell": {"a": 3.983, "c": 15.096}, "sites": [["Y", "1a", 0, 0, 0], ["Y", "1a", 0, 0, 0.4925], ["In", "1b", "1/3", "2/3", 0.2438], ["In", "1c", "2/3", "1/3", 0.7508], ["Se", "1b", "1/3", "2/3", 0.6049], ["S", "1b", "1/3", "2/3", 0.9022], ["S", "1c", "2/3", "1/3", 0.1015], ["S", "1c", "2/3", "1/3", 0.3953]], "relaxed_in": "r²SCAN+rVV10", "starting_structure": "a calculated one from the Open Quantum Materials Database", "slab": {"atoms": 32, "thickness_A": 30.2, "surface_cell": {"a": 3.98, "b": 6.9, "gamma": 90.0}}}, "ground_state": {"method": "r²SCAN+rVV10", "program": "dft", "energy_above_hull_meV_per_atom": 87, "magnetic_order": "none"}, "notes_on_the_results": {"notes": ["As cut, the slab has an electric field inside, from a polar cut or from charge that passes between its sides, and it wasn't relaxed. Another termination of this face needn't have one. Such a field tilts a slab's levels, and makes its energy depend on its thickness. So its figures are unreliable, and none is given as a value.", "The remaining notes are on the crystal's structure and ground state.", "At its size, the gap in r²SCAN+rVV10 is typically 20 to 40% too narrow, by our tests, and can be under half the real one."], "on_the_method": {"known_error": "None applies, since it gives no value."}}, "run_times": {"this_property": ["The learned potential PET-OMat, first guess at the structure, which DFT may not use (8 atoms): 11 s on 4 vCPUs (AMD EPYC).", "The learned potential PET-OMat, screening and relaxations of candidate slabs (at most 128 atoms, 12 faces): 4.2 min on 16 vCPUs (AMD EPYC).", "r²SCAN+rVV10 single point, 5 runs: from 42 s (32 atoms, 18 k-points, cell with vacuum) to 2.9 min (32 atoms, 112 k-points, cell with vacuum) on 16 vCPUs, summing to 7.0 min.", "r²SCAN+rVV10 single point (16 atoms, 36 k-points): 44 s on 4 vCPUs (Intel Xeon).", "r²SCAN+rVV10 single point with band energies, 2 runs (8 atoms, bands at 1 k-point): 8 s (36 k-points) and 18 s (98 k-points) on 4 vCPUs (Intel Xeon).", "HSE06 single point with band energies (8 atoms, 98 k-points, bands at 3 k-points): 1.8 min on 16 vCPUs (Intel Xeon).", "Together these used 3.5 vCPU-hours.", "These runs were for 2 cuts of its faces together."]}}